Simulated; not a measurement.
{"formula": "Mg4IrAu2", "space_group": "R-3m", "property": "orbital make-up of the electronic states", "method": {"name": "r²SCAN, with Löwdin's projections of the states", "program": "our DFT code", "known_error": "In our tests on 61 crystals, our DFT code and VASP agreed within 0.05 eV on a centre and 1 point on a share nine times in ten, but another choice of orbitals often changes a share by 10 to 60% of itself, and typically moves a centre by 0.1 eV, or by 0.3 for an early metal's d and 0.7 for a metal's p."}, "notes": ["Our DFT code projects the states on free atoms' orbitals, made orthogonal by Löwdin's method, and our own script averages over energy, so counts and shares are approximate.", "A shell's centre is the mean energy of the middle 80% of its filled states, over all its element's atoms, and its marks are the means around their 10% and 90% points. Its count includes its share of the bonds, so a formally empty shell has one too.", "Energies are from the Fermi level, and states are counted down to −12 eV. A shell may have gaps between its marks, so its centre is a mean and needn't be a level. Weight in a distant band can pull a mark far out, and the centre too.", "Densities of states are of both spins, and are converged to about 5%, except beside narrow peaks and in dips. Those at the Fermi level are averaged over about 0.1 eV, so beside a steep edge they take in its tail.", "These states are calculated without spin–orbit coupling, which would split Au 5d and Ir 5d."], "caution": "Some of these results are doubtful; see the notes after them.", "values": {"filled_shells": {"Ir 5d": {"electrons_per_atom": 8.8, "centre_eV": -1.93, "lower_mark_eV": -4.2, "upper_mark_eV": -1.0}, "Au 5d": {"electrons_per_atom": 9.8, "centre_eV": -5.08, "lower_mark_eV": -5.7, "upper_mark_eV": -4.1}}, "states_at_the_fermi_level_per_eV_per_atom": 0.38, "mean_states_per_eV_per_atom_in_ranges_from_the_fermi_level": {"−1.5 to 0 eV": 0.5, "−0.3 to 0 eV": 0.42, "0 to 0.3 eV": 0.38, "0 to 1.5 eV": 0.25}, "shares_at_the_fermi_level_percent": {"Ir 5d": 17, "Au 5d": 3, "the rest": 80}, "states_at_the_fermi_level_per_eV_per_atom_of_its_element": {"Ir 5d": 0.46, "Au 5d": 0.037}}, "structure": {"cell": {"a": 4.486, "c": 21.939}, "sites": [["Mg", "6c", 0, 0, 0.126], ["Mg", "6c", 0, 0, 0.3756], ["Ir", "3a", 0, 0, 0], ["Au", "6c", 0, 0, 0.2514]], "relaxed_in": "r²SCAN", "starting_structure": "a calculated one from the Alexandria database"}, "ground_state": {"method": "r²SCAN", "program": "our DFT code", "energy_above_hull_meV_per_atom": 16, "magnetic_order": "none"}, "notes_on_the_results": {"notes": ["Within 1.5 eV of the Fermi level the density of states, per eV and atom and averaged over about 0.1 eV, is highest (1.49) at the lower end of that range. Within 1.5 eV of the Fermi level it is lowest (0.17) at +0.85 eV.", "The rest of the states lies in shells that aren't named, such as most elements' outer s, or in no orbital, as between the atoms. At the Fermi level it is so large that the named shells are a poor description. Most metals' empty p shells aren't projected on, so their neighbours' counts and shares take in part of that weight."]}, "run_times": {"this_property": ["Our DFT code, r²SCAN single point with density of states (7 atoms, 9×9×9 k-mesh, 17×17×17 k-mesh for the density of states): 17 s on 16 vCPUs (AMD EPYC)."]}}